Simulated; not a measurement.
{"formula": "BiSCl", "space_group": "Pnma", "property": "phonon spectrum", "method": {"name": "harmonic phonons by finite displacements in r²SCAN+rVV10", "program": "The DFT code for the forces and phonopy 4.13 for the interpolation, with our own scripts for the force constants and sums", "known_error": "In our tests of r²SCAN on insulators without moments, the highest optical frequency at Γ, without any longitudinal shift, was typically 1.3% from the measured one (91 crystals) and the entropy at 298 K 1.2% (62), with nine in ten within about 6 and 4%, but one soft polar mode was 30% too low."}, "notes": ["The force constants are from frozen waves at 8 distinct wavevectors, on a superlattice that is at least 7 Å across.", "The LO–TO splitting is from Born charges and ε∞ found by perturbation theory with r²SCAN.", "The optical frequencies at Γ are without the shift of the longitudinal modes.", "The sums over the modes are given whether or not the crystal survives to each temperature, and leave out anharmonicity and thermal expansion.", "An instability between the calculated wavevectors could be missed, as could a weak one to a uniform strain.", "The Debye temperature is that of a Debye spectrum with the same mean frequency, and can lie far from the usual one, which rests on the sound waves.", "The dispersion's lines are in the reciprocal axes of the conventional cell, and run from Γ up to the wave that doubles the primitive cell. A point with * is interpolated, which is least sure for the lowest branches, and can make a real mode imaginary. At ζ = 0 the longitudinal modes have their shift for that direction. On a superlattice under 10 Å across, a low mode with * can be off by half or more, as one was in our test of HfVGe. Here the interpolation may well make the lowest modes too soft.", "Wavevectors q are in the reciprocal axes of the conventional cell.", "The vibrations are calculated without spin–orbit coupling, which can shift them with such heavy atoms.", "The remaining notes are on the crystal's structure and ground state.", "Without spin–orbit coupling, the gap in r²SCAN+rVV10 of a compound of Pb, Bi or Po can be far wider than the real one, as it is in PbTe and Bi₂Te₃.", "With spin–orbit coupling a gap in r²SCAN+rVV10 is usually too narrow, so it needn't be nearer the real one than the gap without."], "caution": "Some of these results are doubtful; see the notes after them.", "structure": {"cell": {"a": 7.815, "b": 3.99, "c": 9.898}, "sites": [["Bi", "4c", 0.1394, 0.25, 0.1342], ["S", "4c", 0.3225, 0.25, 0.451], ["Cl", "4c", 0.0175, 0.25, 0.6909]], "relaxed_in": "r²SCAN+rVV10", "starting_structure": "a measured one from the Crystallography Open Database"}, "values": {"has_imaginary_modes": false, "highest_frequency_cm-1": 310, "optical_frequencies_at_gamma_cm-1": [27, 45, 48, 50, 53, 54, 62, 72, 95, 105, 108, 108, 112, 116, 121, 125, 135, 140, 160, 166, 200, 221, 228, 242, 245, 258, 260, 262, 270, 289, 292, 296, 304], "highest_longitudinal_frequency_at_gamma_cm-1": 310, "frequencies_at_zone_boundary_cm-1": {"q = (1/2, 0, 0)": [21, 21, 33, 33, 42, 42, 48, 48, 62, 62, 90, 90, 102, 102, 107, 107, 125, 125, 130, 130, 158, 158, 186, 186, 225, 225, 244, 244, 261, 261, 269, 269, 289, 289, 305, 305], "q = (1/2, 0, 1/2)": [21, 21, 21, 21, 47, 47, 54, 54, 55, 55, 91, 91, 103, 103, 118, 118, 118, 118, 128, 128, 153, 153, 182, 182, 225, 225, 244, 244, 263, 263, 265, 265, 292, 292, 304, 304], "q = (0, 0, 1/2)": [22, 22, 26, 26, 41, 41, 48, 48, 65, 65, 89, 89, 103, 103, 106, 106, 120, 120, 130, 130, 163, 163, 199, 199, 225, 225, 244, 244, 262, 262, 268, 268, 291, 291, 307, 307], "q = (0, 1/2, 0)": [43, 43, 46, 46, 58, 58, 61, 61, 90, 90, 92, 92, 110, 110, 113, 113, 126, 126, 128, 128, 153, 153, 161, 161, 233, 233, 245, 245, 250, 250, 251, 251, 294, 294, 294, 294], "q = (0, 1/2, 1/2)": [43, 43, 44, 44, 56, 56, 65, 65, 87, 87, 97, 97, 109, 109, 112, 112, 128, 128, 130, 130, 152, 152, 157, 157, 236, 236, 247, 247, 248, 248, 249, 249, 292, 292, 295, 295], "q = (1/2, 1/2, 0)": [44, 44, 44, 44, 62, 62, 62, 62, 91, 91, 91, 91, 112, 112, 112, 112, 126, 126, 126, 126, 154, 154, 154, 154, 240, 240, 240, 240, 250, 250, 250, 250, 294, 294, 294, 294], "q = (1/2, 1/2, 1/2)": [44, 44, 44, 44, 62, 62, 62, 62, 90, 90, 90, 90, 112, 112, 112, 112, 125, 125, 125, 125, 157, 157, 157, 157, 241, 241, 241, 241, 249, 249, 249, 249, 294, 294, 294, 294]}, "dispersion_cm-1": {"(ζ, 0, 0)": {"ζ = 0": [0, 0, 0, 27, 45, 48, 50, 54, 57, 62, 72, 95, 105, 108, 108, 112, 121, 125, 129, 135, 140, 166, 185, 200, 221, 228, 242, 245, 258, 262, 269, 270, 289, 292, 296, 310], "ζ = 1/4*": [12, 19, 23, 26, 46, 49, 49, 49, 54, 65, 77, 98, 101, 106, 107, 108, 122, 126, 128, 133, 148, 164, 185, 195, 222, 227, 243, 245, 259, 262, 269, 270, 289, 290, 300, 308], "ζ = 1/2": [21, 21, 33, 33, 42, 42, 48, 48, 62, 62, 90, 90, 102, 102, 107, 107, 125, 125, 130, 130, 158, 158, 186, 186, 225, 225, 244, 244, 261, 261, 269, 269, 289, 289, 305, 305]}, "(0, ζ, 0)": {"ζ = 0": [0, 0, 0, 27, 45, 48, 50, 53, 54, 62, 95, 105, 108, 108, 112, 116, 121, 125, 135, 140, 160, 166, 183, 200, 221, 242, 245, 258, 260, 262, 268, 269, 289, 292, 296, 304], "ζ = 1/4*": [16, 36, 44, 45, 49, 60, 62, 69, 87, 89, 93, 102, 112, 112, 113, 114, 129, 130, 132, 145, 148, 159, 170, 174, 234, 237, 239, 249, 254, 260, 261, 261, 291, 292, 292, 293], "ζ = 1/2": [43, 43, 46, 46, 58, 58, 61, 61, 90, 90, 92, 92, 110, 110, 113, 113, 126, 126, 128, 128, 153, 153, 161, 161, 233, 233, 245, 245, 250, 250, 251, 251, 294, 294, 294, 294]}, "(0, 0, ζ)": {"ζ = 0": [0, 0, 0, 27, 45, 48, 50, 53, 62, 66, 72, 95, 105, 108, 108, 112, 116, 121, 125, 135, 160, 166, 198, 200, 221, 228, 242, 245, 258, 260, 269, 272, 289, 292, 304, 309], "ζ = 1/4*": [13, 15, 17, 26, 45, 46, 48, 49, 64, 65, 77, 98, 100, 107, 107, 108, 118, 121, 127, 134, 161, 165, 198, 200, 222, 227, 243, 244, 259, 261, 268, 271, 290, 292, 305, 308], "ζ = 1/2": [22, 22, 26, 26, 41, 41, 48, 48, 65, 65, 89, 89, 103, 103, 106, 106, 120, 120, 130, 130, 163, 163, 199, 199, 225, 225, 244, 244, 262, 262, 268, 268, 291, 291, 307, 307]}}, "density_of_states": {"bin_width_cm-1": 20, "percent_of_modes": [1, 4, 13, 5, 8, 13, 10, 6, 4, 1, 0, 6, 12, 4, 10, 1]}, "mean_frequency_cm-1": 153, "mean_frequency_by_element_cm-1": {"Bi": 78, "S": 247, "Cl": 134}, "debye_temperature_of_the_mean_frequency_K": 293, "widest_gap_cm-1": 21, "branch_groups": [{"branches": 24, "range_cm-1": [0, 200], "kinetic_energy_percent": {"Cl": 48, "Bi": 47}}, {"branches": 8, "range_cm-1": [221, 272], "kinetic_energy_percent": {"S": 90}}, {"branches": 4, "range_cm-1": [289, 310], "kinetic_energy_percent": {"S": 91}}], "zero_point_energy_meV_per_atom": 28.4, "vibrational_free_energy_meV_per_atom": {"50 K": 27, "100 K": 21, "200 K": -3, "298 K": -38, "600 K": -188, "1000 K": -446}, "vibrational_entropy_J_per_K_mol_atoms": {"50 K": 6.7, "100 K": 15.8, "200 K": 29.4, "298 K": 38.6, "600 K": 55.5, "1000 K": 68.1}, "isochoric_heat_capacity_J_per_K_mol_atoms": {"50 K": 9.5, "100 K": 16.7, "200 K": 22.1, "298 K": 23.5, "600 K": 24.6, "1000 K": 24.8}, "isochoric_specific_heat_at_298_K_J_per_g_K": 0.255, "mean_on_site_force_constant_N_per_m": {"Bi": 113, "S": 121, "Cl": 40}, "rms_displacement_along_one_axis_at_298_K_Å": null, "rms_displacement_along_one_axis_at_0_K_Å": null, "rms_displacement_by_axis_at_298_K_Å": null}, "measured": ["The measured standard entropy is 42.3 ± 3.5 J/(K·mol of atoms), at 298 K, from decomposition pressures (Oppermann and Petasch, Zeitschrift für Naturforschung, 2003).", "A measured entropy includes any share of the spins and of the conduction electrons, and what expansion adds, which a value at a fixed volume leaves out.", "Measured: standard entropy 127 J/(mol K) (give or take 3.5, at 298 K, from decomposition pressures)."], "ground_state": {"method": "r²SCAN+rVV10", "program": "dft", "energy_above_hull_meV_per_atom": 0, "magnetic_order": "none"}, "notes_on_the_results": {"notes": ["No mode is imaginary at the wavevectors that were calculated. Between them the interpolation dips to 14i cm⁻¹ in a few modes, which is probably its own error. Calculated directly at q = (0, 1/6, 0), where it gave 13i, the lowest mode is 19 cm⁻¹.", "The zone's boundary is listed only where a wave doubles the cell. The softest mode there has 87% of its kinetic energy on Bi, and moves the atoms mostly along b. Bi moves furthest.", "The displacements are unsettled and may be far off, and the sums at 50 to 200 K are less sure than the rest, since they rest on the longest waves, which the interpolation makes too soft."]}, "run_times": {"this_property": ["r²SCAN+rVV10 single point, 2 runs (12 atoms): 15 s (72 k-points) and 22 s (96 k-points) on 4 vCPUs (AMD EPYC).", "r²SCAN+rVV10 single point, 55 runs: from 10 s (12 atoms, 96 k-points) to 1.7 min (72 atoms, 12 k-points) on 16 vCPUs, summing to 23 min.", "r²SCAN DFPT permittivity and Born charges with their ground state (12 atoms, 60 k-points, further k-points of its own for the field's response): 34 s on 16 vCPUs (AMD EPYC).", "phonopy, phonon spectrum and thermal properties from given force constants (12 atoms): 3 s on 4 vCPUs (AMD EPYC).", "phonopy, phonon density of states from given force constants (12 atoms): 3 s on 4 vCPUs (AMD EPYC).", "phonopy, phonon dispersion from given force constants (12 atoms): 2 s on 4 vCPUs (AMD EPYC).", "Together these used 6.4 vCPU-hours."]}}